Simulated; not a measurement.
{"formula": "Lu2NiMnO6", "space_group": "P2_1/c", "property": "a calculation that gave no result", "of": {"calculation": "magnetocrystalline anisotropy", "settings": {"functional": "r2SCAN", "self-consistent": false}}, "method": {"name": "magnetocrystalline anisotropy, for the crystal as relaxed in r²SCAN+U (U = 2.4 eV on Ni and 1.7 eV on Mn)", "program": "dft"}, "notes": ["The remaining notes are on the crystal's structure and ground state.", "In our tests on oxides, the gap in r²SCAN with a U missed measured ones by 0.5 eV on average, and was about as often too wide as too narrow.", "r²SCAN+U can choose the wrong magnetic order, or give one to a crystal that really has none."], "structure": {"cell": {"a": 5.146, "b": 5.508, "c": 8.991, "beta": 124.28}, "sites": [["Lu", "4e", 0.2266, 0.075, 0.7485], ["Ni", "2a", 0, 0, 0], ["Mn", "2d", 0.5, 0, 0.5], ["O", "4e", 0.1429, 0.1843, 0.4443], ["O", "4e", 0.26, 0.7053, 0.4381], ["O", "4e", 0.3763, 0.0422, 0.2585]], "relaxed_in": "r²SCAN+U (U = 2.4 eV on Ni and 1.7 eV on Mn)", "starting_structure": "a calculated one from the Open Quantum Materials Database"}, "ground_state": {"method": "r²SCAN+U", "program": "dft", "energy_above_hull_meV_per_atom": 0, "magnetic_order": "ferromagnetic"}, "notes_on_the_results": {"notes": ["The anisotropy is not settled, since the spins' response to spin–orbit coupling comes out unstable. An unstable response may be the method's fault, or the calculated collinear order may be no minimum."]}, "run_times": {"this_calculation": ["r²SCAN single point with force-theorem magnetic anisotropy, stopped by an error, 3 runs (20 atoms, 54 k-points, spin-polarised): 42 to 73 s each on 16 vCPUs (AMD EPYC), summing to 2.7 min."]}}